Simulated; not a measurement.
{"formula": "La2HfZrP4", "space_group": "P2/m", "property": "plasma frequency and Fermi velocity", "method": {"name": "r²SCAN", "program": "The DFT code and BoltzTraP2 26.3.1", "known_error": "In our tests on 28 metals, its plasma frequencies missed the measured ones by 13% in the median and were mostly too high, most of all in the magnets Fe and FeSn, at 1.7 and 2.6 times the measured."}, "notes": ["BoltzTraP2 interpolated the bands from 13472 irreducible k-points. The sums over the Fermi surface are at 300 K, without spin–orbit coupling. The plasma frequency is Drude's, unscreened. All electrons are taken to have one mean free path λ, which isn't calculated. Correlations that make electrons heavier are left out."], "values": {"plasma_frequency_eV": 4.49, "rms_fermi_velocity_1e5_m_per_s": 6.7, "resistivity_times_mean_free_path_1e-16_ohm_m2": 17.0, "lowest_plasma_frequency_eV": 4.31, "highest_plasma_frequency_eV": 4.61, "resistivity_times_mean_free_path_along_best_axis_1e-16_ohm_m2": 16.2, "resistivity_times_mean_free_path_along_worst_axis_1e-16_ohm_m2": 18.2}, "structure": {"cell": {"a": 6.822, "b": 3.938, "c": 7.01, "beta": 108.93}, "sites": [["La", "1a", 0, 0, 0], ["La", "1e", 0.5, 0.5, 0], ["Hf", "1f", 0, 0.5, 0.5], ["Zr", "1g", 0.5, 0, 0.5], ["P", "2m", 0.2364, 0, 0.716], ["P", "2n", 0.2587, 0.5, 0.2828]], "relaxed_in": "r²SCAN", "starting_structure": "a calculated one from the Alexandria database"}, "ground_state": {"method": "r²SCAN", "program": "dft", "energy_above_hull_meV_per_atom": 31, "magnetic_order": "none"}, "notes_on_the_results": {"notes": ["The plasma frequency is 4.61 eV at 3° from a, 4.55 along b and 4.31 at 3° from the normal to the ab plane, with a root mean square of 4.49. On their own k-mesh, these sums have 0.38 states per eV and atom at the Fermi level.", "The resistivity times λ is 16.2 × 10⁻¹⁶ Ω m² along a, 16.7 along b and 18.2 normal to the ab plane, with a harmonic mean of 17.0."]}, "run_times": {"this_property": ["r²SCAN single point with band energies, 19 runs (8 atoms, 250 k-points): from 10 s (bands at 320 k-points) to 39 s (bands at 2,245 k-points) on 16 vCPUs (AMD EPYC), summing to 7.6 min.", "BoltzTraP2, band interpolation and Boltzmann transport, 4 runs (8 atoms, 4 bands): from 3 s (113 irreducible k-points) to 25 s (2,322 irreducible k-points) on 4 vCPUs (AMD EPYC), summing to 36 s.", "BoltzTraP2, band interpolation and Boltzmann transport, 2 runs (8 atoms, 4 bands): 2.6 min (6,360 irreducible k-points) and 18 min (13,472 irreducible k-points) on 32 vCPUs.", "Together these used 13 vCPU-hours."]}}